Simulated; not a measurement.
{"formula": "EuAs2O6", "space_group": "P-31m", "property": "magnetic ground state among collinear orders", "method": {"name": "r²SCAN", "program": "dft", "known_error": "On compounds whose moments are Eu's in our tests, it told rightly whether a magnet has a net moment or is an antiferromagnet in 40 of 65, gave a net moment to 25 of the 51 antiferromagnets, and gave moments to all 6 that have no magnetic order. Its competing phases and elements may have used any of our builds. Put on one zero, their energies agreed within 0.13 meV per atom in nine of ten, but about one magnetic run in fifty ended in another state."}, "notes": ["The moments are spins alone, and a site's is that within a sphere whose radius is about 0.4 of its atom's shortest bond.", "The polarisation is averaged over about 0.1 eV.", "r²SCAN can make the volume of a compound of divalent Eu 5% too small.", "Going by its formulas, the lowest mixture of competing phases holds more trivalent Eu than the crystal does. r²SCAN binds that ion too weakly, and so puts the crystal too low against that mixture, by up to about 70 meV per atom.", "r²SCAN can choose the wrong magnetic order in a metal."], "caution": "Some of these results are doubtful; see the notes after them.", "structure": {"cell": {"a": 4.901, "c": 5.372}, "sites": [["Eu", "1a", 0, 0, 0], ["As", "2d", "1/3", "2/3", 0.5], ["O", "6k", 0.3822, 0, 0.3062]], "relaxed_in": "r²SCAN", "starting_structure": "a calculated one from the Open Quantum Materials Database"}, "values": {"magnetic_order": "ferromagnetic", "kind_of_order_is_decided_in_this_method": false, "net_moment_μB_per_formula_unit": 6.95, "magnetisation_T": 0.72, "site_moments_μB": {"Eu": 6.67}, "list_of_orders": [{"order": "spins opposed in 2/3 of the Eu–Eu pairs at 4.90 Å and half at 5.37 Å", "energy_meV_per_magnetic_atom": -0.7}, {"order": "spins opposed in none of the Eu–Eu pairs at 4.90 Å and all at 5.37 Å", "energy_meV_per_magnetic_atom": -0.6}, {"order": "spins opposed in 2/3 of the Eu–Eu pairs at 4.90 Å and none at 5.37 Å", "energy_meV_per_magnetic_atom": -0.2}, {"order": "spins opposed in 2/3 of the Eu–Eu pairs at 4.90 Å and all at 5.37 Å", "energy_meV_per_magnetic_atom": 0.0}, {"order": "parallel spins", "energy_meV_per_magnetic_atom": 0}]}, "ground_state": {"method": "r²SCAN", "program": "dft", "energy_above_hull_meV_per_atom": 48}, "notes_on_the_results": {"notes": ["By their coarse meshes of k-points, the list's energies can be several meV off.", "Another structure of this formula, one built by analogy with a form of SrAs₂O₆, in space group P6_3/mcm, lies 6 meV per atom below the crystal.", "The magnetic order is undecided, since the lowest states are too close to rank with confidence. One of them has opposed spins and no net moment, and the values are for another.", "This is the lowest state found from seven collinear starts. The list's distances and energies, per Eu, are from rougher runs with fewer k-points, on the structure relaxed from parallel spins. With the full k-points, and relaxed only where that promised a gain, the best other state lies 0.1 meV per Eu higher.", "r²SCAN puts europium's filled 4f states too high, which often closes a gap, and then makes its magnetic order and spin polarisation unreliable. In that functional the crystal's electrons nearly fill whole bands, so the real one may well be a semiconductor."]}}